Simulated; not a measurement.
{"formula": "La2Br5Cl", "space_group": "Pm", "property": "electric field gradients and quadrupole couplings", "method": {"name": "r²SCAN+rVV10", "program": "dft", "known_error": "In our tests on 74 crystals, 83 quadrupole couplings of various elements lay typically 10% from the measured ones, and within 25% four times in five, though small ones can be far off."}, "notes": ["The gradients are for atoms at rest. Vzz is the tensor's principal value of largest size. A coupling is the size of eQVzz/h, for the isotope's tabulated quadrupole moment Q (Stone, IAEA, INDC(NDS)-0833, 2021). A site's number counts its element's sites in the structure's order.", "The remaining notes are on the crystal's structure and ground state.", "The gap of a halide in r²SCAN+rVV10 is typically 25 to 35% too narrow, by our tests."], "caution": "Some of these results are doubtful; see the notes after them.", "structure": {"cell": {"a": 7.79, "b": 4.481, "c": 7.859, "beta": 118.46}, "sites": [["La", "1a", 0, 0, 0], ["La", "1b", 0.3306, 0.5, 0.6677], ["Br", "1a", 0.044, 0, 0.428], ["Br", "1a", 0.3721, 0, 0.953], ["Br", "1a", 0.5893, 0, 0.63], ["Br", "1b", 0.2841, 0.5, 0.2523], ["Br", "1b", 0.7501, 0.5, 0.0384], ["Cl", "1b", 0.9864, 0.5, 0.7472]], "relaxed_in": "r²SCAN+rVV10", "starting_structure": "a calculated one from the Open Quantum Materials Database"}, "values": {"sites": {"La1": {"Vzz_1e21_V_per_m2": -4.17, "asymmetry": 0.73, "isotope": "139La", "quadrupole_coupling_size_MHz": 20.8, "highest_NQR_line_MHz": 4.2}, "La2": {"Vzz_1e21_V_per_m2": -2.49, "asymmetry": 0.86, "isotope": "139La", "quadrupole_coupling_size_MHz": 12.4, "highest_NQR_line_MHz": 2.44}, "Br1": {"Vzz_1e21_V_per_m2": -7.75, "asymmetry": 0.59, "isotope": "79Br", "quadrupole_coupling_size_MHz": 57.9, "highest_NQR_line_MHz": 30.6}, "Br2": {"Vzz_1e21_V_per_m2": -7.58, "asymmetry": 0.67, "isotope": "79Br", "quadrupole_coupling_size_MHz": 56.6, "highest_NQR_line_MHz": 30.3}, "Br3": {"Vzz_1e21_V_per_m2": -8.3, "asymmetry": 0.68, "isotope": "79Br", "quadrupole_coupling_size_MHz": 62.0, "highest_NQR_line_MHz": 33.3}, "Br4": {"Vzz_1e21_V_per_m2": -8.63, "asymmetry": 0.56, "isotope": "79Br", "quadrupole_coupling_size_MHz": 64.4, "highest_NQR_line_MHz": 33.9}, "Br5": {"Vzz_1e21_V_per_m2": -8.21, "asymmetry": 0.48, "isotope": "79Br", "quadrupole_coupling_size_MHz": 61.3, "highest_NQR_line_MHz": 31.8}, "Cl": {"Vzz_1e21_V_per_m2": -4.92, "asymmetry": 0.35, "Vzz_axis": "at 73° to its shortest bond (to La)", "isotope": "35Cl", "quadrupole_coupling_size_MHz": 9.71, "highest_NQR_line_MHz": 4.96}}}, "ground_state": {"method": "r²SCAN+rVV10", "program": "dft", "energy_above_hull_meV_per_atom": 4, "magnetic_order": "none"}, "notes_on_the_results": {"notes": ["By Löwdin's projections, Cl's p orbital along the axis of Vzz holds 1.87 electrons, and the two across it 1.78 each on average. These counts move charge from anions to cations, so they compare only between sites with like neighbours, and to about 0.03 electron. In our tests an imbalance of under 0.2 electron followed the gradient poorly.", "Where the asymmetry is near 1, Vzz's sign and axis say little."]}, "run_times": {"this_property": ["r²SCAN+rVV10 single point with electric field gradients (8 atoms, 150 k-points): 27 s on 4 vCPUs (Intel Xeon).", "r²SCAN+rVV10 single point (8 atoms, 150 k-points): 47 s on 4 vCPUs (Intel Xeon).", "Together these used 4.9 vCPU-minutes."]}}